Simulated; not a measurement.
{"formula": "AgVP2Se6", "space_group": "P1", "property": "electric field gradients and quadrupole couplings", "method": {"name": "r²SCAN+rVV10", "program": "dft", "known_error": "In our tests on 74 crystals, none a known magnet or with a U, 83 quadrupole couplings lay typically 10% from the measured ones, but small ones can be far off, and in four salts with nearly degenerate d orbitals Fe's Mössbauer splittings were mostly 1.6 to 3 times too large."}, "notes": ["The gradients are for atoms at rest. Vzz is the tensor's principal value of largest size. A coupling is the size of eQVzz/h, for the isotope's tabulated quadrupole moment Q (Stone, IAEA, INDC(NDS)-0833, 2021). A site's number counts its element's sites in the structure's order.", "The gradients are those of the magnetic state, whose order, uneven filling of the orbitals or slight distortion can give a site a gradient or an asymmetry that the structure's symmetry forbids. Where it makes a site's atoms differ, the largest is given. An NQR line leaves out the hyperfine field of that order, which would split it.", "The remaining notes are on the crystal's structure and ground state.", "Without a U, the gap in r²SCAN+rVV10 of a compound with moments on an open d shell can be several times too narrow.", "r²SCAN+rVV10 can choose the wrong magnetic order, or give one to a crystal that really has none."], "values": {"sites": {"Ag": {"Vzz_1e21_V_per_m2": -2.49, "asymmetry": 0.49}, "V": {"Vzz_1e21_V_per_m2": -7.23, "asymmetry": 0.64, "Vzz_axis": "towards a neighbouring Se", "isotope": "51V", "quadrupole_coupling_size_MHz": 9.09, "highest_NQR_line_MHz": 1.86}, "P1": {"Vzz_1e21_V_per_m2": 0.84, "asymmetry": 0.65}, "P2": {"Vzz_1e21_V_per_m2": 0.83, "asymmetry": 0.55}, "Se1": {"Vzz_1e21_V_per_m2": 45.2, "asymmetry": 0.11}, "Se2": {"Vzz_1e21_V_per_m2": 45.4, "asymmetry": 0.12}, "Se3": {"Vzz_1e21_V_per_m2": 43.6, "asymmetry": 0.16}, "Se4": {"Vzz_1e21_V_per_m2": 43.5, "asymmetry": 0.16}, "Se5": {"Vzz_1e21_V_per_m2": 40.7, "asymmetry": 0.09}, "Se6": {"Vzz_1e21_V_per_m2": 40.6, "asymmetry": 0.12}}}, "structure": {"cell": {"a": 6.316, "b": 6.317, "c": 7.021, "alpha": 81.93, "beta": 73.29, "gamma": 60.96}, "sites": [["Ag", "1a", 0, 0, 0], ["V", "1a", 0.6994, 0.7004, 0.9999], ["P", "1a", 0.3045, 0.3453, 0.1646], ["P", "1a", 0.3993, 0.3553, 0.8365], ["Se", "1a", 0.0801, 0.3854, 0.7495], ["Se", "1a", 0.307, 0.9991, 0.2554], ["Se", "1a", 0.4654, 0.6709, 0.7555], ["Se", "1a", 0.5928, 0.3883, 0.2456], ["Se", "1a", 0.7404, 0.0045, 0.7372], ["Se", "1a", 0.9215, 0.6569, 0.2596]], "relaxed_in": "r²SCAN+rVV10", "starting_structure": "a measured one from the Crystallography Open Database"}, "ground_state": {"method": "r²SCAN+rVV10", "program": "dft", "energy_above_hull_meV_per_atom": 0, "magnetic_order": "ferromagnetic", "kind_of_order_is_decided_in_this_method": false}, "notes_on_the_results": {"notes": ["By Löwdin's projections, V's d orbitals hold 3.68 electrons, and dxy + dx²−y² − (dxz + dyz)/2 − dz² is −0.47, with z along the axis of Vzz. These counts move charge from anions to cations, so they compare only between sites with like neighbours, and to about 0.03 electron. A positive imbalance makes Vzz more positive, but uneven p orbitals, which aren't counted, often outweigh it.", "The remaining notes are on the crystal's structure and ground state.", "The crystal's relaxation began in space group C2 with 10 atoms in the primitive cell, and didn't keep that symmetry."]}, "run_times": {"this_property": ["r²SCAN+rVV10 single point with electric field gradients (40 atoms, 72 k-points, spin-polarised): 18 min on 16 vCPUs (AMD EPYC).", "r²SCAN+rVV10 single point (40 atoms, 72 k-points, spin-polarised): 21 min on 16 vCPUs (AMD EPYC).", "Together these used 10 vCPU-hours."]}}